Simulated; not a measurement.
{"film": "amorphous In–Hf oxide (In:Hf = 5:1)", "defect": "an oxygen vacancy", "series": "Oxygen vacancies in amorphous In–Hf oxide (In:Hf = 5:1), from site to site", "method": "Plane-wave PAW DFT in our DFT code, at the one k-point (¼, ¼, ¼) and at the film's own fixed lattice. r²SCAN found the structures, with the middle of a smooth cutoff at 330 eV in the searches and then at 540 eV. HSE06, DD-PBE0 and HISS are single points at those structures, at 510 eV. DD-PBE0 has 1/ε∞ = 0.243 of exact exchange, by the film's calculated ε∞, and HISS is a double range-separated hybrid. An even number of electrons was relaxed without spin, and then tested for a lower magnetic state in r²SCAN, but in the hybrids only at saddles with a narrow gap. \"HSE06, relaxed\" is no single point, but has each structure converged again in HSE06. At each charge DFT relaxed starting structures about the site, and for a full shell that stayed there a learned potential proposed more. The lowest form at the site was taken, which needn't be the lowest in the cell. Where hops were searched, it then settled, step by step, into any lower minimum that it reaches with its electrons kept, either over less than 0.2 eV or, if that minimum is no hop away, by a way no higher than its lowest hop. Values are for the settled form unless they say otherwise. A vacancy lies at that O site of the perfect film which is left over when all O are matched to those by the least movement, so it can move while trapped electrons stay on some of the same metals. An ionised one often settles at another site, and its main level then includes that move. Annealing, which wasn't done, would let an ionised one find lower sites and the glass close up further about it, and so raise its levels. Where no other start held two electrons, some moved metals or an O by 1 to 3 Å to make room for them, and how fast such a form arises is unknown. A formation energy has the Fermi level at the conduction edge, counts O from ½O₂ and H from ½H₂ at rest, and has Kumagai and Oba's correction for a charge's images. A level (q/q′) is the Fermi level at which those charges tie. Levels are counted from the same method's conduction edge in the perfect cell, with its atoms at rest, so a negative one is in the gap and a positive one in the band. That edge is at Γ, from a 2×2×2 mesh. Electrons that spread over more than a quarter of the atoms are the band's, and give no value. Atoms' shares and charges, lengths and harmonic wavenumbers are r²SCAN's. A free energy adds the ideal gas and three modes for each atom that comes or goes, and no other change in the film's vibrations or edges. To see whether the glass itself had relaxed, each full shell's form was undone, with any missing O put back in the best of up to 25 holes. A form one hop away wasn't, and may include such a gain. It's the end of one of the lowest few hops, and others may end lower. A metal counts as bonded to O and to H within 2.65 and 2.45 Å for In and 2.75 and 2.45 Å for Hf. A bond to O is broken or made if it passes that by 0.15 Å on both sides. Coordinates are in Å from the O, the vacant site, the H or the middle of two H.", "film's_making": "The film is modelled by 6 cubic and periodic cells of 155 atoms, with no surface and no hydrogen of their own. They're fully oxidised (In at +3, Hf at +4), so no cation dopes them, and they have no carriers. A learned potential cooled each from a melt, at 30 K/ps from 1,900 to 700 K, at no pressure. Its cations began mixed at random, and cells so small can't show whether they would separate. 5 more of this film's cells were dropped for beginning to crystallise. r²SCAN relaxed the cells to zero pressure, though a cube keeps a shear stress, mostly of 1 to 2 GPa, and aged them: it put a vacancy (neutral, and +2) or a proton at each O, or a hydride beside each metal atom, relaxed, undid that and relaxed again, and kept forms that were over 0.04 eV lower with no O–O or metal–metal bond. A wider search can still find lower ones. A sputtered or ALD film isn't made so, and its structure may differ.", "known_errors": "A random sample of defects was repeated, across some tens of amorphous oxides of In or Sn with various other cations. At the same structures, 34 r²SCAN levels differed in VASP by 0.03 eV, and 70 formation energies by 0.05 (root mean squares; 2 and 4% of the gap). From each method's conduction edge, 136 levels lay on average 0.53 eV higher in r²SCAN than in the RPA with G₀W₀'s edge, and 0.38 higher in HSE06 (20 and 14% of G₀W₀'s gap). DD-PBE0's and HISS's differed from the RPA's by 2 and 4% of it (root mean squares), though their gaps are 19 and 23% wider. None of those was a one-electron level, or that of a hydroxyl's own search. The following tests are of the same methods in amorphous In–Ga–Zn oxides, and not in this film. At 34 sites r²SCAN's search was repeated with twice the effort and another seed. Of their 60 forms, 49 kept their energy within 0.05 eV. Seven came out lower, by up to 0.4 eV (about 30% of r²SCAN's gap), and four higher, by up to 0.75. Forms in five compositions were relaxed again in cells eight times as large, in r²SCAN at the lower cutoff and with no new search. Some bare vacancies then gave their electrons to the band, and fell by 0.4 to 1.5 eV (30% of r²SCAN's gap or more), so the small cell can hold forms that a film wouldn't. They were all three neutral ones whose filled level lay within 0.3 eV of the conduction edge, three of 13 from there to 0.7, and seven of nine at +1 within 0.6, but none of 13 deeper forms. With electrons kept at the defect, 39 levels moved by 0.05 eV (root mean square; 4% of that gap), and 81 formation energies by 0.06, but 20 others, in which more than five atoms move over 0.5 Å, by 0.18 (15%). Where the ionised vacancy barely stays at its site, how far it settles depends on the search. ", "lab_check": "Nothing that this method gives for defects in this film has been checked against measurements. Against six measured amorphous oxides with Sn or Mg, HSE06's gaps were on average 31% too narrow, and HISS's and DD-PBE0's 12 and 15% off (root mean squares). What follows is of the same method in oxides of In, Ga and Zn alone. We found no measured thermodynamic level or formation energy of this defect in an amorphous film, so those and their trends with composition are unchecked. In crystalline ZnO, each method makes the vacancy deep, with no stable +1 charge, as is observed. Its filled level's depth there was 32% (1.0 eV) less than its absorption peak's energy in HSE06, which misses our bar of 0.8 eV, and 9 to 11% less in DD-PBE0 and HISS. With no bar set, 53 neutral vacancies' filled levels in amorphous InGaZnO₄ were compared with the mean optical depths of states in two sorts of transistor, which were put down to vacancies only by comparison with DFT. On average HSE06's were 17 and 31% too shallow, DD-PBE0's 36 and 13% too deep, and HISS's within 15%. HSE06's gap of amorphous InGaZnO₄ is 21% under measured ones, and DD-PBE0's and HISS's are 8 to 9% over.", "cell": {"atoms": "In50 Hf10 O95", "side_Å": 12.62, "film's_density_g/cm³": 7.47}, "site": "cell 2, site 123 (In3Hf), an O that was chosen at random, apart from its cell's others, but its defect then led to a lower form of the cell, in which it needn't be a typical one", "that_O_in_the_perfect_film": {"its_metals_(and_how_many_O_each_has)": "In at 2.17 Å (6 O), In at 2.19 Å (6 O), Hf at 2.23 Å (7 O), In at 2.26 Å (6 O)", "Bader_charge_e": -1.32, "electron's_potential_energy_over_the_mean_at_O_eV": 0.1, "atoms_within_3.5_Å_xyz": "O 0.00 0.00 0.00; In 0.69 0.59 1.97; In 0.61 -1.82 -1.06; Hf 0.86 1.62 -1.27; In -2.17 0.34 0.52; O 0.96 2.34 0.72; O 1.05 -0.14 -2.43; O -2.13 0.24 -1.62; O -1.25 1.35 2.14; O 2.01 -2.00 0.58; O -2.35 -1.61 1.14; O 2.91 0.95 -0.99; O 0.32 -1.44 2.97; O 2.77 0.22 2.11"}, "cell's_gap_eV": {"r²SCAN": 1.51, "HSE06": 2.45, "DD-PBE0": 3.08, "HISS": 3.35, "HSE06, relaxed": 2.51}, "calculated_static_permittivity_in_the_correction": 18.2, "charges": [{"charge": "+2", "starting_structures": "31, of which 2 went to another place or bonding", "has_settled_at_another_O_site": {"its_metals_(and_how_many_O_each_has)": "In at 2.14 Å (6 O), Hf at 2.18 Å (7 O), Hf at 2.21 Å (7 O), In at 2.25 Å (6 O)", "Bader_charge_e": -1.34, "electron's_potential_energy_over_the_mean_at_O_eV": 0.1}, "from_the_chosen_site_Å": 3.53, "film's_change": {"furthest_move": "O by 2.34 Å", "move_over_0.5_Å": "6 O and 2 In", "bonds_broken": "8 In–O and 1 Hf–O", "bonds_made": "10 In–O"}, "atoms_within_3.5_Å_xyz": "O -1.39 0.30 -0.72; O 1.34 -0.96 -0.14; In -0.57 -1.73 -0.66; O -0.11 1.28 1.64; Hf 1.53 -0.13 1.71; Hf -2.02 0.72 1.09; O -1.61 -1.49 1.26; In -0.43 0.98 -2.37; O 0.08 2.77 -1.03; O 2.43 1.60 1.03; O -0.19 -1.46 -2.78; In 2.33 -0.83 -2.14; Hf 0.87 3.04 0.85; O 0.72 -1.81 2.71; O 1.53 0.89 -2.93", "formation_energy_eV": {"r²SCAN": 2.31, "HSE06": 2.33, "DD-PBE0": 2.93, "HISS": 3.27, "HSE06, relaxed": 2.39}, "of_which_the_images'_correction_in_r²SCAN_eV": 0.29, "a_lower_form_one_hop_away": {"hop": "the vacancy moves", "barrier_in_r²SCAN_eV": 0.81, "formation_energy_eV": {"r²SCAN": 1.99, "HSE06": 2.12, "DD-PBE0": 2.7, "HISS": 3.21, "HSE06, relaxed": 2.16}}, "formation_energy_at_the_chosen_site,_before_it_settles_eV": {"r²SCAN": 2.92, "HSE06": 2.97, "DD-PBE0": 3.57, "HISS": 4.01}}, {"charge": "+1", "starting_structures": "3, of which 3 gave electrons to the conduction band", "no_form": "r²SCAN found none here, and the hybrids weren't tried."}, {"charge": "0", "starting_structures": "36, of which 22 gave electrons to the conduction band and 1 trapped their charge elsewhere in the film", "trapped_electrons": {"of_the_highest_filled_level": "In with 3 O has 26% (and gains 0.83 e), In with 5 O has 10% (and gains 0.29 e)", "closest_of_those_metals": "In–In at 3.06 Å, against 3.87 in the perfect film"}, "film's_change": {"furthest_move": "In by 0.81 Å", "move_over_0.5_Å": "1 In", "bonds_broken": "2 In–O"}, "atoms_within_3.5_Å_xyz": "In 0.35 -1.45 -0.37; In 0.64 0.51 1.97; O 0.93 -0.18 -2.12; Hf 0.92 1.80 -1.39; O 0.87 2.22 0.63; In -2.41 0.38 0.62; O -2.03 0.27 -1.47; O -1.29 1.31 2.11; O 2.26 -1.90 0.62; O -2.35 -1.58 1.21; O 2.91 1.03 -1.04; O 0.38 -1.53 3.02; O -0.80 -3.30 -0.70; In -0.82 -0.24 -3.38; O 2.77 0.27 2.12", "trapped_electrons'_Kohn–Sham_level_eV": {"r²SCAN": -0.58, "HSE06": -1.06, "DD-PBE0": -1.67, "HISS": -1.5, "HSE06, relaxed": -1.17}, "formation_energy_eV": {"r²SCAN": 4.35, "HSE06": 4.11, "DD-PBE0": 4.12, "HISS": 4.68, "HSE06, relaxed": 4.1}}], "level_(+2/0)_from_the_conduction_edge_eV": {"r²SCAN": 1.02, "HSE06": 0.89, "DD-PBE0": 0.6, "HISS": 0.7, "HSE06, relaxed": 0.85}, "that_level_with_the_lower_forms_one_hop_away_eV": {"r²SCAN": 1.18, "HSE06": 0.99, "DD-PBE0": 0.71, "HISS": 0.73, "HSE06, relaxed": 0.97}, "stable_charge_at_the_conduction_edge,_before_any_hop": {"r²SCAN": "+2", "HSE06": "+2", "DD-PBE0": "+2", "HISS": "+2", "HSE06, relaxed": "+2"}, "those_methods_agree_on_it": true, "levels_with_every_charge_at_the_chosen_site_eV": {"(+2/0)": {"r²SCAN": 0.72, "HSE06": 0.57, "DD-PBE0": 0.28, "HISS": 0.34}}, "repeats": [{"method": "Exact exchange with RPA correlation in our DFT code, on r²SCAN's orbitals, with a screening cutoff of 200 eV and at the same k-point and structures. The program warns of so coarse a mesh, but in one InGaZnO₄ cell a 2×2×2 one moved a level and two barriers by under 0.01 eV (about 1% of a barrier). The gap and the edge are G₀W₀'s, on r²SCAN, with a 2×2×2 mesh and a screening cutoff of 100 eV, and the images' correction is r²SCAN's.", "cell's_gap_eV": 2.68, "level_(+2/0)_from_the_conduction_edge_eV": 0.59}], "notes": ["Adding this defect and undoing it lowered the cell by 0.09 eV in r²SCAN, so the search began again from the lower cell, in which the chosen O may have moved, and all values are counted from that.", "At charge 0, r²SCAN's search found a way under 0.2 eV high on which it gives electrons to the conduction band."], "note_on_the_runs": "A run of rough relaxations has up to four, with the time of all and the steps of the longest.", "run_times": ["rough r²SCAN relaxations of a search, in our DFT code, 69 runs (154 to 155 atoms): 47 to 2,094 s each on 4 vCPUs (AMD EPYC, AMD EPYC 9755, Intel Xeon).", "relaxations with a learned potential, and not DFT, 3 runs (154 atoms): 6 s each on one shared H100.", "r²SCAN relaxation and single point, in our DFT code, 5 runs (154 to 155 atoms): 219 to 746 s each on 8 vCPUs (AMD EPYC, Intel Xeon).", "single points in HSE06, DD-PBE0, HISS, with the search for lower states, in our DFT code, 4 runs (154 to 155 atoms): 48 to 54 s each on one H100.", "HSE06 relaxation and single point, in our DFT code, 4 runs (154 to 155 atoms): 24 to 50 s each on one H100.", "the molecule O₂ in each method, in our DFT code (2 atoms): 53 s on one H200.", "r²SCAN force constants by finite differences, in our DFT code (155 atoms): 334 s on 8 vCPUs (Intel Xeon).", "single point with r²SCAN, then GW, in our DFT code (155 atoms): 40 s on one H100.", "single point with r²SCAN, then the RPA, in our DFT code, 2 runs (154 atoms): 84 to 86 s each on one H100.", "single points in r²SCAN, HSE06, DD-PBE0, HISS, with the search for lower states, in our DFT code (155 atoms): 128 s on one H100.", "single points in HSE06, with the search for lower states, in our DFT code (155 atoms): 39 s on one H100."]}